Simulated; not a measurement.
{"formula": "La2O2S", "space_group": "P6_3/mmc", "property": "band gap", "method": {"name": "HSE06, without phonons or spin–orbit coupling, but for the values that name the coupling", "program": "dft", "known_error": "In our tests on 150 semiconductors to which it gave 1 to 4 eV, HSE06 missed the measured gap by 0.3 eV on average, and was up to about 1 eV too narrow in ionic ones."}, "values": {"band_gap_eV": 3.9, "gap_type": "indirect", "valence_top_at": "Γ", "conduction_bottom_at": "K", "least_direct_gap_eV": 4.04, "least_direct_gap_at": "Γ", "band_gap_with_spin_orbit_eV": 3.86}, "structure": {"cell": {"a": 4.04, "c": 14.154}, "sites": [["La", "4f", "1/3", "2/3", 0.1084], ["O", "4f", "1/3", "2/3", 0.5632], ["S", "2b", 0, 0, 0.25]], "relaxed_in": "r²SCAN", "starting_structure": "a calculated one from the Alexandria database"}, "ground_state": {"method": "r²SCAN", "program": "dft", "energy_above_hull_meV_per_atom": 29, "band_gap_eV": 3.18, "magnetic_order": "none"}, "notes_on_the_results": {"notes": ["The gap with spin–orbit coupling is HSE06's, less the 0.04 eV that the coupling takes from the gap in r²SCAN on this structure.", "The remaining notes are on the crystal's structure and ground state.", "The crystal lies 29 meV per atom above another structure of this formula, a measured one (COD 2106402) in space group P-3m1."]}, "run_times": {"this_property": ["HSE06 single point with band energies (10 atoms, 50 k-points, bands at 5 k-points): 12 s on 16 vCPUs (AMD EPYC).", "r²SCAN+SOC single point with band energies (10 atoms, 72 k-points, with a search for the band edges over many further k-points): 8 s on 16 vCPUs (AMD EPYC).", "Together these used 5.3 vCPU-minutes.", "Of these, the runs added for a study of the band edges with spin–orbit coupling (methods run: r²SCAN+SOC) used 2.1 vCPU-minutes.", "A calculation may also rest on runs that weren't added for it."]}}